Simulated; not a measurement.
{"formula": "EuIn2As2", "space_group": "P6_3/mmc", "property": "the elastic constants, and the bulk, shear and Young's moduli, in a hybrid", "method": {"name": "small strains in a hybrid, starting from the crystal as relaxed in PBE0", "program": "dft", "run_in": "PBE0", "as_run": ["The DFT code strained the relaxed crystal in PBE0. Its stresses aren't corrected for its coarse k-mesh, since r²SCAN may not hold this insulator's state."], "in_general": "The crystal is strained slightly along each independent direction, in the hybrid that relaxed it and its own magnetic order. Each cell's atoms are relaxed on a coarse k-mesh, and r²SCAN's change of stress on a fine one corrects for that, except in a magnetic or correlated insulator, or where a strain nearly closes r²SCAN's gap. The moduli are Hill's means at 0 K. The DFT code relaxes the crystal and each strained cell's atoms, and gives the stresses. Our own scripts combine them and fit the constants."}, "notes": ["The DFT code strained the relaxed crystal in PBE0. Its stresses aren't corrected for its coarse k-mesh, since r²SCAN may not hold this insulator's state."], "structure": {"cell": {"a": 4.235, "c": 18.044}, "sites": [["Eu", "2a", 0, 0, 0], ["In", "4f", "1/3", "2/3", 0.1726], ["As", "4f", "1/3", "2/3", 0.6077]], "relaxed_in": "PBE0", "starting_structure": "a measured one from the Crystallography Open Database"}, "values": {"bulk_modulus_in_GPa": 51, "shear_modulus_in_GPa": 34, "Young's_modulus_in_GPa": 83}, "notes_on_the_results": {"notes": ["Elastic constants in GPa (atoms relaxed under strains of about 1%, x along a and y in the plane of a and b): C₁₁ = 99.9, C₁₂ = 28.6, C₁₃ = 28.1, C₃₃ = 91.8, C₄₄ = 32.0.", "A polycrystal, by Hill's mean: bulk modulus 51.2 GPa, shear modulus 33.7 GPa, Young's modulus 82.8 GPa, Poisson's ratio 0.23."]}, "run_times": {"this_calculation": ["PBE0 relaxation in a fixed cell for the elastic constants, 5 runs (10 atoms, 72 k-points, spin-polarised): from 86 s (1 step) to 4.7 min (3 steps) on 16 vCPUs, summing to 17 min."]}}